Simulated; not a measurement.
{"formula": "Ca3Mg2Al4", "space_group": "C2/m", "property": "Bader charges", "method": {"name": "r²SCAN, with Bader's analysis of the density", "program": "our DFT code", "known_error": "In our tests on over 100 crystals, our DFT code's and VASP's mean charges of an element differed by 0.01 e in the median, and by about 0.3 e at most, in perchlorates, where our DFT code's match a calculation with all the electrons."}, "notes": ["Sites are numbered by element in the order of the structure's list, and are given only where an element's atoms differ by 0.05 e or more.", "A Bader charge is not an oxidation state: in a salt it's usually smaller, and in an alloy it also counts how the atoms share the space.", "Our own script averages the atoms' charges, and gives any maximum of the density on a bond between two like atoms of a non-metal or metalloid to those atoms.", "Electrons between the atoms, as in an electride, count as an atom's unless the density has a maximum there."], "values": {"mean_charges_e": {"Ca": 1.26, "Mg": 1.18, "Al": -1.54}, "charges_of_unlike_sites_e": {"Ca1": 1.3, "Ca2": 1.24, "Al1": -1.86, "Al2": -1.22}, "mean_basin_volumes_Å3": {"Ca": 15.4, "Mg": 11.2, "Al": 37.2}}, "structure": {"cell": {"a": 11.14, "b": 4.838, "c": 9.139, "beta": 117.99}, "sites": [["Ca", "2a", 0, 0, 0], ["Ca", "4i", 0.3444, 0, 0.3247], ["Mg", "4i", 0.3521, 0, 0.6812], ["Al", "4i", 0.0388, 0, 0.378], ["Al", "4i", 0.2437, 0, 0.9185]], "relaxed_in": "r²SCAN", "starting_structure": "a calculated one from the Alexandria database"}, "ground_state": {"method": "r²SCAN", "program": "our DFT code", "energy_above_hull_meV_per_atom": 78, "magnetic_order": "none"}, "run_times": {"this_property": ["Our DFT code, r²SCAN single point with Bader charges (9 atoms, 400 k-points): 10 s on 16 vCPUs (AMD EPYC)."]}}